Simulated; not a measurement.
{"formula": "PdCu14Zn", "space_group": "Amm2", "property": "Bader charges", "method": {"name": "r²SCAN, with Bader's analysis of the density", "program": "our DFT code", "known_error": "In our tests on over 100 crystals, our DFT code's and VASP's mean charges of an element differed by 0.01 e in the median, and by about 0.3 e at most, in perchlorates, where our DFT code's match a calculation with all the electrons."}, "notes": ["A Bader charge is not an oxidation state: in a salt it's usually smaller, and in an alloy it also counts how the atoms share the space.", "Our own script averages the atoms' charges, and gives any maximum of the density on a bond between two like atoms of a non-metal or metalloid to those atoms.", "Electrons between the atoms, as in an electride, count as an atom's unless the density has a maximum there."], "structure": {"cell": {"a": 8.377, "b": 5.08, "c": 8.883}, "sites": [["Pd", "2a", 0, 0, 0], ["Cu", "2b", 0.5, 0, 0.1714], ["Cu", "2b", 0.5, 0, 0.6698], ["Cu", "4c", 0.2503, 0, 0.3346], ["Cu", "4c", 0.2557, 0, 0.8335], ["Cu", "4d", 0, 0.2498, 0.75], ["Cu", "4e", 0.5, 0.2483, 0.4196], ["Cu", "8f", 0.2564, 0.2488, 0.5864], ["Zn", "2a", 0, 0, 0.501]], "relaxed_in": "r²SCAN", "starting_structure": "a calculated one from the Alexandria database"}, "values": {"mean_charges_e": {"Pd": -0.47, "Cu": 0.01, "Zn": 0.31}, "mean_basin_volumes_Å3": {"Pd": 15.5, "Cu": 11.6, "Zn": 11.2}}, "ground_state": {"method": "r²SCAN", "program": "our DFT code", "energy_above_hull_meV_per_atom": 31, "magnetic_order": "none"}, "run_times": {"this_property": ["Our DFT code, r²SCAN single point with Bader charges (16 atoms, 1,200 k-points): 2.3 min on 16 vCPUs (Intel Xeon)."]}}